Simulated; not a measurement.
{"formula": "Rb2PbCd2Se4", "space_group": "C2/m", "property": "refractive index and optical absorption", "method": {"name": "r²SCAN with spin–orbit coupling, by independent particles, with the shift that would give HSE06's gap without the coupling, and without excitons, local fields or phonons", "program": "dft", "known_error": "In our tests it missed 15 measured gaps of compounds of Tl, Pb or Bi by 0.4 eV on average, mostly too low, and eight refractive indices were 4% too high."}, "notes": ["Each transition is smeared by 0.1 eV, which limits how well an onset is placed.", "The onsets share the error of HSE06's gap. In our tests on 150 semiconductors to which it gave 1 to 4 eV, HSE06 missed the measured gap by 0.3 eV on average, and was up to about 1 eV too narrow in ionic ones."], "caution": "The crystal's structure or ground state is in some doubt; see the notes after the results.", "structure": {"cell": {"a": 16.447, "b": 4.371, "c": 8.15, "beta": 109.4}, "sites": [["Rb", "4i", 0.1252, 0, 0.543], ["Pb", "2a", 0, 0, 0], ["Cd", "4i", 0.3305, 0, 0.0188], ["Se", "4i", 0.208, 0, 0.1873], ["Se", "4i", 0.4816, 0, 0.2511]], "relaxed_in": "r²SCAN+rVV10", "starting_structure": "a calculated one from the Alexandria database"}, "values": {"refractive_index_at_long_wavelengths": 2.5, "electronic_permittivity": 6.24, "refractive_index_at_589_nm": 2.81, "refractive_index_at_589_nm_by_polarisation": {"at 36° from a": 2.73, "at 16° from c": 2.81, "along b": 2.89}, "birefringence_at_long_wavelengths": 0.066, "birefringence_at_589_nm": 0.151, "abbe_number": null, "onset_of_direct_absorption_at_1_per_μm_eV": 2.3, "onset_above_band_gap_eV": 0.34, "onset_of_direct_absorption_at_10_per_μm_eV": 2.73, "direct_absorption_at_589_nm_per_μm": 0, "efficiency_of_an_ideal_solar_cell_0.5_μm_thick_by_direct_absorption_percent": 13.0}, "ground_state": {"method": "r²SCAN+rVV10", "program": "dft", "energy_above_hull_meV_per_atom": 7, "magnetic_order": "none"}, "notes_on_the_results": {"notes": ["Every transition is moved up by 0.37 eV, which without the coupling would make the least direct gap 2.61 eV, as in HSE06. The coupling narrows r²SCAN's least direct gap by 0.31 eV, to 1.93 eV, which the shift makes 2.30 eV. It narrows r²SCAN's band gap by 0.03 eV, and the same change turns the 2.00 eV in HSE06 into 1.97 eV.", "Some polarisation reaches 1 per μm at 2.30 eV, and at 2.59 eV all of them do, a spread of 0.29 eV. The first polarisation lies along b and the last nearly perpendicular to the bc plane, 90° apart.", "Up to 9 eV, the mean ε₂, smoothed by 0.1 eV, has peaks of 10 at 3.9 eV and 7.8 at 5.2 eV.", "The mean index rises by 0.3957 from 656 to 486 nm, for an Abbe number of 4.6, which doesn't count, since the crystal absorbs at or near those wavelengths.", "Sunlight (AM1.5G) offers 15.3 mA/cm² above the band gap of 1.97 eV, of which a film 500 nm thick on a mirror, with no reflection at its front, absorbs 8.5 by direct transitions. With only the radiative loss of a perfect absorber with that gap, a film's efficiency would be 13.0%. With so indirect a gap a real film also absorbs with a phonon's help, as silicon does, and could be far more efficient.", "Without the coupling, by the same functional and shift, absorption would reach 1 per μm at 2.62 eV, which is 0.62 eV above its band gap of 2.00 eV; the spread between polarisations would be 0.18 eV; the index at 589 nm would be 2.68; a film's efficiency would be 7.0%.", "The remaining notes are on the crystal's structure and ground state.", "Spin–orbit coupling narrows the gap in r²SCAN+rVV10 little, if at all. In our tests on such compounds of Pb, Bi or Po, that gap was typically 20 to 30% narrower than HSE06's, which may itself be too wide."]}, "run_times": {"this_property": ["r²SCAN single point, 2 runs (9 atoms): 10 s (36 k-points) and 27 s (160 k-points) on 4 vCPUs (Intel Xeon).", "r²SCAN single point with band energies (9 atoms, 36 k-points, bands at 86 k-points): 14 s on 16 vCPUs (Intel Xeon).", "r²SCAN single point with band energies, 2 runs (9 atoms, 36 k-points): 13 s (bands at 26 k-points) and 16 s (bands at 38 k-points) on 4 vCPUs (Intel Xeon).", "HSE06 single point with band energies (9 atoms, 36 k-points, bands at 4 k-points): 15 s on 16 vCPUs (AMD EPYC).", "r²SCAN+SOC single point with band energies (9 atoms, 36 k-points, with a search for the band edges over many further k-points): 17 s on 16 vCPUs (Intel Xeon).", "r²SCAN+SOC single point with independent-particle optics (9 atoms, 48 k-points, 1,296-point k-mesh for the optics, 234 bands): 11 min on 16 vCPUs (Intel Xeon).", "r²SCAN single point with independent-particle optics (9 atoms, 48 k-points, 1,296-point k-mesh for the optics, 117 bands): 74 s on 16 vCPUs (Intel Xeon).", "r²SCAN single point with independent-particle optics (9 atoms, 64 k-points, 32-point k-mesh for the optics, 117 bands, k·p interpolation between the k-points): 84 s on 4 vCPUs (Intel Xeon).", "Together these used 3.7 vCPU-hours."]}}